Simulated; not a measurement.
{"formula": "LaAlO3", "space_group": "R-3c", "property": "a dopant's or impurity's charge states, levels and formation energy", "of": {"defect": "Pt on Al's site"}, "series": ["Guests on Al's site in LaAlO3 (R-3c)", "Pt on Al's site in different crystals"], "results": {"r²SCAN": {"method": {"name": "r²SCAN supercell at one k-point, searched from several starting structures in PBEsol, corrected for its size, and set against HSE06's band edges", "program": "VASP 6.6.1 for the supercells and the alignment of the band edges, and our DFT code for the host's permittivities, gap in HSE06 and competing phases, with our own scripts for the search, the relaxations and the size correction", "known_error": "As it's run here, against 33 measured levels of 4d and 5d metals on a site (21 in Si or Ge), this method was 0.18 eV off on average, or 14% of the gap (35% at worst), and mostly too high, where guessing mid-gap is 26% off. Any that it didn't find in the gap (5) count as at its edge. That passed our mark. The tests of the method as it's run here weren't blind: the calculation, and our rules for which values count, were refined after results on those cases had been seen, though nothing was fitted to them. Formation energies were checked only for 8 interstitial 3d metals in Si, and were 0.43 eV (16%) from measured ones on average, and mostly too low.", "formation_energies": "They are VASP's, and aren't shifted to our DFT code's, since no repeat in that code gave one. Only one of the host's elements is set by our DFT code's formation energy of the host. VASP's PAW files here are lighter, and on 247 binary compounds such files' formation energies differed from our DFT code's by 2% on average, but by up to 0.6 eV an ion in oxides."}, "values": {"stable_charges": null, "transition_levels": null, "formation_energy_with_fermi_level_at_valence_band_top_eV": null, "formation_energy_with_fermi_level_in_mid_gap_eV": null}}, "HSE06": {"method": {"name": "HSE06 supercell at one k-point, with the atoms relaxed from where r²SCAN left them after a search in PBEsol, and corrected for its size", "program": "Our DFT code, after the semilocal runs in VASP 6.6.1, with our own scripts for the search, the relaxations and the size correction", "known_error": "As it's run here, against 33 measured levels of 4d and 5d metals on a site (21 in Si or Ge), this method was 0.12 eV off on average, or 10% of the gap (32% at worst), and mostly too high, where guessing mid-gap is 26% off. Any that it didn't find in the gap (6) count as at its edge. That passed our mark. The tests of the method as it's run here weren't blind: the calculation, and our rules for which values count, were refined after results on those cases had been seen, though nothing was fitted to them."}, "values": {"stable_charges": null, "transition_levels": null}}, "DD-RSH-CAM": {"method": {"name": "DD-RSH-CAM supercell at one k-point, with the atoms relaxed from where r²SCAN left them after a search in PBEsol, and corrected for its size", "program": "Our DFT code, after the semilocal runs in VASP 6.6.1, with our own scripts for the search, the relaxations and the size correction", "known_error": "As it's run here, against 31 measured levels of 4d and 5d metals on a site (21 in Si or Ge), this method was 0.17 eV off on average, or 13% of the gap (32% at worst), and mostly too high, where guessing mid-gap is 25% off. Any that it didn't find in the gap (6) count as at its edge. That passed our mark. It gave no value for 2 more. The tests of the method as it's run here weren't blind: the calculation, and our rules for which values count, were refined after results on those cases had been seen, though nothing was fitted to them."}, "values": {"stable_charges": null, "transition_levels": null}}}, "agreement": "No functional gave this defect settled charges or levels, so there are none to compare.", "explaining_quantities": {"about": "These are for the first supercell, and the charges that came out stable, except those whose energy is only an estimate. Each functional relaxes from the last one's structure, and stops once it's predicted to gain under 8 meV more (16 in r²SCAN, after its first step), so distances may be a few hundredths of an Å off its own minimum, or still the last one's. One k-point can split bonds that should be equal, by as much as 6% for a soft centre in a narrow gap, and so a splitting of that size doesn't show a real distortion. A guest's move off its site may be false too. Orbitals are Kohn–Sham ones at the supercell's one k-point, which misses the band edges, and count from that functional's own valence-band top with no correction for the cell's charge, so they aren't transition levels. The nearest atoms needn't all be bonded.", "host_band_edges_on_r²SCAN's_structure_with_the_mean_potentials_aligned": {"r²SCAN": {"valence_band_top_eV": 0.0, "conduction_band_bottom_eV": 4.39}, "HSE06": {"valence_band_top_eV": -0.78, "conduction_band_bottom_eV": 4.54}}, "r²SCAN": {"moments_and_shares": "within VASP's atomic spheres", "nearest_atoms_of_the_replaced_atom_Å": {"O": [1.9, 1.9, 1.9, 1.9, 1.9, 1.9]}, "by_charge": {"+3": {"is_settled": false, "nearest_atoms_Å": {"O": [1.94, 1.95, 1.95, 1.95, 1.96, 1.96]}, "guest_off_its_site_Å": 0.01, "largest_move_of_a_host_atom_Å": 0.14, "the_cell's_moment_μB": 2, "moment_on_the_guest_μB": 0.5, "highest_filled_orbital": {"eV": -0.12, "percent_on_the_guest": 0}, "lowest_empty_orbital": {"eV": -0.05, "percent_on_the_guest": 30}}, "+2": {"is_settled": false, "nearest_atoms_Å": {"O": [1.96, 1.96, 1.96, 1.96, 1.97, 1.97]}, "guest_off_its_site_Å": 0.0, "largest_move_of_a_host_atom_Å": 0.16, "the_cell's_moment_μB": 1, "moment_on_the_guest_μB": 0.32, "highest_filled_orbital": {"eV": -0.06, "percent_on_the_guest": 31}, "lowest_empty_orbital": {"eV": 0.15, "percent_on_the_guest": 36}}, "+1": {"is_settled": false, "nearest_atoms_Å": {"O": [1.99, 1.99, 1.99, 1.99, 1.99, 1.99]}, "guest_off_its_site_Å": 0.0, "largest_move_of_a_host_atom_Å": 0.16, "the_cell's_moment_μB": 0, "highest_filled_orbital": {"eV": 0.22, "percent_on_the_guest": 39}, "lowest_empty_orbital": {"eV": 3.59, "percent_on_the_guest": 57}}, "0": {"is_settled": false, "nearest_atoms_Å": {"O": [2.01, 2.01, 2.01, 2.01, 2.17, 2.17]}, "guest_off_its_site_Å": 0.0, "largest_move_of_a_host_atom_Å": 0.34, "the_cell's_moment_μB": 1, "moment_on_the_guest_μB": 0.61, "highest_filled_orbital": {"eV": 2.56, "percent_on_the_guest": 57}, "lowest_empty_orbital": {"eV": 3.83, "percent_on_the_guest": 59}}, "-3": {"is_settled": false, "nearest_atoms_Å": {"O": [1.95, 1.97, 2.46, 2.49], "La": [2.66, 2.7]}, "guest_off_its_site_Å": 1.05, "largest_move_of_a_host_atom_Å": 0.81, "the_cell's_moment_μB": 0, "highest_filled_orbital": {"eV": 2.16, "percent_on_the_guest": 54}, "lowest_empty_orbital": {"eV": 4.91, "percent_on_the_guest": 2}}}}, "HSE06": {"moments_and_shares": "Hirshfeld's and Voronoi's, in our DFT code", "nearest_atoms_of_the_replaced_atom_Å": {"O": [1.9, 1.9, 1.91, 1.91, 1.91, 1.91]}, "by_charge": {"+2": {"is_settled": false, "nearest_atoms_Å": {"O": [1.92, 1.92, 1.93, 1.93, 1.96, 1.96]}, "guest_off_its_site_Å": 0.0, "largest_move_of_a_host_atom_Å": 0.15, "the_cell's_moment_μB": 1, "moment_on_the_guest_μB": 0.42, "highest_filled_orbital": {"eV": -0.11, "percent_on_the_guest": 14}, "lowest_empty_orbital": {"eV": 1.06, "percent_on_the_guest": 38}}, "+1": {"is_settled": false, "nearest_atoms_Å": {"O": [1.97, 1.97, 1.97, 1.97, 1.97, 1.97]}, "guest_off_its_site_Å": 0.0, "largest_move_of_a_host_atom_Å": 0.15, "the_cell's_moment_μB": 0, "highest_filled_orbital": {"eV": 0.2, "percent_on_the_guest": 30}, "lowest_empty_orbital": {"eV": 5.13, "percent_on_the_guest": 48}}, "0": {"is_settled": false, "nearest_atoms_Å": {"O": [2.0, 2.0, 2.0, 2.0, 2.17, 2.17]}, "guest_off_its_site_Å": 0.0, "largest_move_of_a_host_atom_Å": 0.33, "the_cell's_moment_μB": 1, "moment_on_the_guest_μB": 0.61, "highest_filled_orbital": {"eV": 2.53, "percent_on_the_guest": 47}, "lowest_empty_orbital": {"eV": 5.31, "percent_on_the_guest": 54}}, "-3": {"is_settled": false, "nearest_atoms_Å": {"O": [1.93, 1.97, 2.48, 2.51], "La": [2.66, 2.7]}, "guest_off_its_site_Å": 1.06, "largest_move_of_a_host_atom_Å": 0.76, "the_cell's_moment_μB": 0, "highest_filled_orbital": {"eV": 2.47, "percent_on_the_guest": 48}, "lowest_empty_orbital": {"eV": 6.04, "percent_on_the_guest": 2}}}}, "DD-RSH-CAM": {"moments_and_shares": "Hirshfeld's and Voronoi's, in our DFT code", "nearest_atoms_of_the_replaced_atom_Å": {"O": [1.9, 1.9, 1.9, 1.9, 1.91, 1.91]}, "by_charge": {"+3": {"is_settled": false, "nearest_atoms_Å": {"O": [1.9, 1.9, 1.91, 1.91, 1.91, 1.91]}, "guest_off_its_site_Å": 0.0, "largest_move_of_a_host_atom_Å": 0.15, "the_cell's_moment_μB": 2, "moment_on_the_guest_μB": 0.76, "highest_filled_orbital": {"eV": -0.12, "percent_on_the_guest": 0}, "lowest_empty_orbital": {"eV": 1.63, "percent_on_the_guest": 35}}, "+2": {"is_settled": false, "nearest_atoms_Å": {"O": [1.91, 1.91, 1.92, 1.92, 1.96, 1.96]}, "guest_off_its_site_Å": 0.0, "largest_move_of_a_host_atom_Å": 0.14, "the_cell's_moment_μB": 1, "moment_on_the_guest_μB": 0.46, "highest_filled_orbital": {"eV": -0.12, "percent_on_the_guest": 0}, "lowest_empty_orbital": {"eV": 2.09, "percent_on_the_guest": 41}}, "+1": {"is_settled": false, "nearest_atoms_Å": {"O": [1.97, 1.97, 1.97, 1.97, 1.97, 1.97]}, "guest_off_its_site_Å": 0.0, "largest_move_of_a_host_atom_Å": 0.14, "the_cell's_moment_μB": 0, "highest_filled_orbital": {"eV": 0.11, "percent_on_the_guest": 26}, "lowest_empty_orbital": {"eV": 6.42, "percent_on_the_guest": 48}}, "0": {"is_settled": false, "nearest_atoms_Å": {"O": [1.99, 1.99, 2.0, 2.0, 2.17, 2.17]}, "guest_off_its_site_Å": 0.0, "largest_move_of_a_host_atom_Å": 0.33, "the_cell's_moment_μB": 1, "moment_on_the_guest_μB": 0.63, "highest_filled_orbital": {"eV": 2.33, "percent_on_the_guest": 45}, "lowest_empty_orbital": {"eV": 6.61, "percent_on_the_guest": 52}}, "-1": {"is_settled": false, "nearest_atoms_Å": {"O": [2.13, 2.13, 2.13, 2.13, 2.15, 2.15]}, "guest_off_its_site_Å": 0.0, "largest_move_of_a_host_atom_Å": 0.35, "the_cell's_moment_μB": 2, "moment_on_the_guest_μB": 1.36, "highest_filled_orbital": {"eV": 2.64, "percent_on_the_guest": 48}, "lowest_empty_orbital": {"eV": 6.88, "percent_on_the_guest": 1}}, "-3": {"is_settled": false, "nearest_atoms_Å": {"O": [1.94, 1.96, 2.5, 2.52], "La": [2.67, 2.7]}, "guest_off_its_site_Å": 1.05, "largest_move_of_a_host_atom_Å": 0.71, "the_cell's_moment_μB": 0, "highest_filled_orbital": {"eV": 2.76, "percent_on_the_guest": 50}, "lowest_empty_orbital": {"eV": 7.08, "percent_on_the_guest": 2}}}}}, "structure": {"host": {"relaxed_in": "r²SCAN", "relaxed_by": "our DFT code", "cell": {"a": 5.369, "c": 13.111}, "sites": [["La", "6a", 0, 0, 0.25], ["Al", "6b", 0, 0, 0], ["O", "18e", 0.47, 0, 0.25]], "starting_structure": "a measured one from the Crystallography Open Database"}, "defect_in_r²SCAN": {"supercell_vectors_Å": [[-5.369, 3.1, 8.74], [-5.369, -3.1, -8.74], [0.0, -6.199, 8.74]], "the_16_nearest_atoms_from_the_guest_by_charge_Å": {"+3, not settled": [["O", 1.46, 0.53, -1.16], ["O", -1.47, -0.54, 1.16], ["O", -1.24, 1.04, -1.09], ["O", 1.23, -1.04, 1.1], ["O", -0.3, -1.57, -1.13], ["O", 0.3, 1.57, 1.13], ["La", 0.0, -0.01, -3.35], ["La", -0.01, 0.0, 3.36], ["La", 0.01, 3.22, -1.12], ["La", 2.78, -1.62, -1.12], ["La", -2.78, 1.62, 1.13], ["La", -0.01, -3.22, 1.12], ["La", -2.8, -1.6, -1.12], ["La", 2.8, 1.6, 1.13], ["Al", 2.72, 1.57, -2.22], ["Al", -0.01, 3.15, 2.22]], "+2, not settled": [["O", 1.22, -1.04, 1.12], ["O", -1.22, 1.04, -1.13], ["O", -1.49, -0.51, 1.17], ["O", 1.49, 0.51, -1.17], ["O", 0.3, 1.57, 1.14], ["O", -0.3, -1.57, -1.15], ["La", 0.0, 0.01, 3.33], ["La", 0.0, -0.01, -3.33], ["La", 2.78, 1.59, 1.12], ["La", -2.77, 1.61, 1.11], ["La", 2.77, -1.61, -1.11], ["La", -2.78, -1.59, -1.12], ["La", -0.02, -3.21, 1.11], ["La", 0.02, 3.2, -1.12], ["Al", 0.0, 3.14, 2.21], ["Al", -2.72, -1.57, 2.21]], "+1, not settled": [["O", -1.24, 1.06, -1.14], ["O", -1.53, -0.53, 1.15], ["O", 1.24, -1.06, 1.14], ["O", 0.3, 1.61, 1.13], ["O", 1.53, 0.53, -1.15], ["O", -0.3, -1.61, -1.13], ["La", 0.0, 0.0, 3.31], ["La", 0.0, 0.0, -3.31], ["La", -2.76, -1.58, -1.1], ["La", 2.76, 1.57, 1.1], ["La", -2.75, 1.6, 1.1], ["La", 0.01, 3.18, -1.11], ["La", 2.75, -1.6, -1.1], ["La", -0.01, -3.18, 1.1], ["Al", -2.72, -1.57, 2.21], ["Al", -2.72, 1.57, -2.21]], "0, not settled": [["O", -1.38, -0.57, 1.34], ["O", 1.39, 0.57, -1.34], ["O", 1.43, -1.06, 0.94], ["O", -1.43, 1.05, -0.95], ["O", 0.4, 1.76, 1.21], ["O", -0.4, -1.73, -1.25], ["La", 0.02, -3.12, 1.08], ["La", -0.01, 0.03, 3.3], ["La", -0.01, 3.12, -1.08], ["La", 0.01, -0.04, -3.3], ["La", 2.72, -1.58, -1.12], ["La", -2.72, 1.58, 1.12], ["La", 2.74, 1.57, 1.1], ["La", -2.74, -1.57, -1.1], ["Al", 2.71, -1.56, 2.2], ["Al", -2.71, -1.56, 2.2]], "-3, not settled": [["O", -0.98, -1.68, -0.01], ["O", 1.27, 1.51, -0.03], ["O", -1.8, 1.67, -0.16], ["O", 0.97, -0.5, 2.24], ["La", -0.37, 0.5, -2.58], ["La", 2.46, -1.1, -0.23], ["O", -1.89, -0.16, 2.04], ["O", -0.2, 2.12, 2.14], ["Al", -0.35, -2.73, -1.34], ["O", 0.91, -1.77, -2.45], ["La", -3.08, -0.95, -0.18], ["La", -0.28, -2.52, 1.99], ["O", 1.11, -3.19, -0.21], ["Al", 2.38, 2.08, -1.33], ["O", 2.46, 0.47, -2.35], ["La", -0.31, 3.45, -0.15]]}}}, "notes": {"on all the methods": ["Charges from +3 to −3 were calculated, in a supercell of 80 atoms whose images lie 10.7 Å apart. There, at one mean-value k-point, away from Γ, VASP relaxed 26 defect structures with PBEsol, and then, with r²SCAN, the best at each charge that the defect held. A relaxation stops, often at its first step in the second functional, once it is predicted to gain under 4 meV more in the first or 8 meV in the second (16 after its first step), and that gain is counted. One that runs out of steps may have up to 50 meV left. The size correction (after Kumagai and Oba) uses a static permittivity of 26 to 29 by axis.", "Only the nearest neighbours are listed, so longer bonds may be left out.", "Every value leaves out spin–orbit coupling, which in r²SCAN hardly changes the host's gap. It is strong in the 5d shell of Pt, so any level or spin that involves that shell is less sure.", "The host was relaxed with its symmetry kept. On a coarser k-mesh that both codes took, VASP's gap with the supercell's PAW files differs from our DFT code's in HSE06 by +0.005 eV (+0.1%), and in DD-RSH-CAM by +0.012 eV (+0.2%).", "DD-RSH-CAM's share of exact exchange comes from the electronic permittivity in r²SCAN, and wasn't made self-consistent. Fitted to the screening in the random-phase approximation on r²SCAN's bands, its inverse range is 1.53 Å⁻¹.", "The search can miss a lower structure. In the quickest 59 settled defects of a random sample, twelve further random starting structures at each charge that they held lowered the least energy at some Fermi level by over 0.1 eV in 8, in r²SCAN's first supercell, and by up to 1.3 eV (26% of that gap). This record's search had no such random structures.", "To scale any error here, 0.1 eV is 1.9% of this crystal's gap in HSE06. The tests and other runs of ours that the methods' notes cite mostly used earlier builds of the programs."], "on r²SCAN": ["The band edges are HSE06's, by our DFT code, 5.3 eV apart, with the top placed by VASP. Aligned by the mean electrostatic potential, HSE06's valence-band top lies 0.78 eV below r²SCAN's, and its conduction-band bottom 0.14 eV above r²SCAN's, whose gap is 4.39 eV with the supercell's settings. Unless it is said below, a deep level stays put while those edges move, so its depth changes by that edge's shift.", "The defect's levels aren't settled, since at a charge of −3 a run didn't finish or didn't settle.", "The study goes on without counting those runs of the defect, so none of the numbers below is settled. As the Fermi level rises through the gap, the defect's charge goes from +3 to +2, then +1, then 0, then −3. (+3/+2) lies 0.47 eV above the valence-band top and 4.85 eV below the conduction-band bottom. (+2/+1) lies 0.78 eV above the valence-band top and 4.54 eV below the conduction-band bottom. (+1/0) lies 3.79 eV above the valence-band top and 1.53 eV below the conduction-band bottom. (0/−3) lies 4.05 eV above the valence-band top and 1.27 eV below the conduction-band bottom. It takes more than one electron at once (negative U), and there the charge −1 lies 0.19 eV higher and −2 lies 0.38 eV higher.", "At a charge of +1, it has 6 O at 1.99 Å, where Al had 6 O at 1.90 Å. At a charge of 0, with one unpaired electron and 63% of the atoms' spin on one Pt, it has 6 O at 2.01 to 2.17 Å, where Al had 6 O at 1.90 Å. At a charge of +2, with one unpaired electron and 34% of the atoms' spin on one Pt, it has 6 O at 1.96 Å, where Al had 6 O at 1.90 Å. At a charge of +3, with two unpaired electrons, it has 6 O at 1.95 Å, where Al had 6 O at 1.90 Å. At a charge of −3, it has 2 O at 1.95 to 1.97 Å, where Al had 6 O at 1.90 Å (of which 4 O are now 2.46 to 3.02 Å away), and lies 1.1 Å off the site, and one O atom has moved 0.8 Å away from the defect's site.", "Formation energy, not settled: 1.58 eV with the Fermi level in mid-gap (−2.32 eV at the valence-band top and −1.11 eV at the conduction-band bottom), under the conditions of growth that favour the defect most, with chemical potentials, counted from the elements at 0 K, of −0.15 eV for Pt and −6.96 eV for Al, in equilibrium with O₂ gas at 1000 K and 1 bar and solid La₂Pt₂O₅ (structure by analogy). Where the energy is below zero, the defect would form until it had moved the Fermi level.", "At a charge of −3 the defect can capture a hole from the valence-band top, which frees 3.66 eV. Its luminescence isn't settled, since its levels aren't, so these numbers are only for information. The atoms then move, by 5.2 amu^½ Å in mass-weighted distance, and give 1.05 eV to phonons, so the emission peaks at 2.61 eV. Of that relaxation, 0.38 eV is the correction for the cell's size, mostly for the ions' polarisation beyond it. The motion and its forces are only those within the cell. By the forces that set off that motion, the phonons' mean energy is 45 meV, and so the Huang–Rhys factor is 23. That makes the band 0.51 eV wide at half its height in the cold, and 0.61 eV at 300 K. The two states' parabolas cross 1.6 eV up, which is the classical barrier to capture without light. Any error in HSE06's gap passes into these energies. This capture is at the level (−2/−3), 3.66 eV above the valence-band top and 1.65 eV below the conduction-band bottom. That isn't among the levels above, since the state at a charge of −2 misses being stable by 0.38 eV where it comes nearest. In that state, with one unpaired electron and 55% of the atoms' spin on one Pt, it has 4 O at 1.96 to 2.28 Å, where Al had 6 O at 1.90 Å (of which 2 O are now 2.74 to 2.78 Å away), and lies 0.8 Å off the site, and 2 O atoms have moved 0.6 to 0.7 Å off their sites.", "At a charge of −3 at least one starting structure didn't settle, or moved atoms too far out for this cell, and is left out. Where Pt has a partly filled d or f shell, its levels are less sure, since r²SCAN misplaces such a shell. Much of the conduction-band bottom lies on La, whose 4f levels r²SCAN misplaces, so the defect's levels are less sure than usual.", "The chemical potentials rest on energies at 0 K in r²SCAN, by our DFT code, of the elements, the host and any competing phases, each relaxed within its symmetry and searched for lower magnetic states in small cells. Those phases were picked from lists of known and predicted crystals by earlier calculations and learned potentials' estimates, so one may have been missed. Unmeasured cells that seem to be only the host with a little of the guest weren't counted.", "The formation energy depends only on the difference between the two chemical potentials, and other pairs may give the same.", "The potentials depend on a compound of which our lists have no measured structure. If it isn't really so stable, the defect would usually cost less."], "on HSE06": ["The defect's levels aren't settled, since at a charge of −3 a run didn't finish or didn't settle. The study goes on without counting those runs of the defect, so none of the numbers below is settled.", "Our DFT code then relaxed the perfect cell and eight of the defect's structures in HSE06, on the same lattice. The perfect cell's atoms moved by up to 0.03 Å, which gained 0.03 eV, and the defect's structures were given the same moves beforehand. The valence-band top and the gap of 5.48 eV are HSE06's by our DFT code for the crystal's own cell, whose atoms were relaxed likewise, but on a k-mesh and with its symmetry kept. That widened the gap by 0.16 eV.", "At each structure's end our DFT code searched for a lower electronic state, with the net spin free. The atoms were held in that search, so it can miss a state that is lower only once they have moved. For the states that count it found none more than 0.03 eV lower.", "As the Fermi level rises through the gap, the defect's charge goes from +2 to +1, then 0, then −3. (+2/+1) lies 0.40 eV above the valence-band top and 5.08 eV below the conduction-band bottom. (+1/0) lies 3.73 eV above the valence-band top and 1.75 eV below the conduction-band bottom. (0/−3) lies 4.09 eV above the valence-band top and 1.39 eV below the conduction-band bottom. It takes more than one electron at once (negative U), and there the charge −1 lies 0.11 eV higher and −2 lies 0.38 eV higher.", "Counting from the valence-band top, the study from r²SCAN's energies, in HSE06's gap of 5.32 eV on r²SCAN's structure, has (+3/+2) at 0.47 eV; (+2/+1) at 0.78 eV; (+1/0) at 3.79 eV; (0/−3) at 4.05 eV.", "At a charge of +1, it has 6 O at 1.97 Å, where Al had 6 O at 1.91 Å. At a charge of +2, with one unpaired electron and 42% of the atoms' spin on one Pt, it has 6 O at 1.92 to 1.96 Å, where Al had 6 O at 1.91 Å. At a charge of 0, with one unpaired electron and 60% of the atoms' spin on one Pt, it has 6 O at 2.00 to 2.17 Å, where Al had 6 O at 1.91 Å. At a charge of −3, it has 2 O at 1.93 to 1.97 Å, where Al had 6 O at 1.91 Å (of which 4 O are now 2.48 to 3.03 Å away), and lies 1.1 Å off the site, and one O atom has moved 0.8 Å away from the defect's site.", "The defect's own relaxation in HSE06 gained 0.17 eV at +3, 0.09 eV at +2, 0.04 eV at +1, 0.03 eV at 0, 0.02 eV at −1, 0.02 eV at −2 and 0.04 eV at −3.", "At a charge of −3 the defect can capture a hole from the valence-band top, which frees 3.71 eV. Its luminescence isn't settled, since its levels aren't, so these numbers are only for information. The atoms then move, by 5.0 amu^½ Å in mass-weighted distance, and give 1.18 eV to phonons, so the emission peaks at 2.53 eV. Of that relaxation, 0.41 eV is the correction for the cell's size, mostly for the ions' polarisation beyond it. The motion and its forces are only those within the cell. By the forces that set off that motion, the phonons' mean energy is 47 meV, and so the Huang–Rhys factor is 25. That makes the band 0.55 eV wide at half its height in the cold, and 0.65 eV at 300 K. The two states' parabolas cross 1.4 eV up, which is the classical barrier to capture without light. Any error in HSE06's gap passes into these energies. This capture is at the level (−2/−3), 3.71 eV above the valence-band top and 1.77 eV below the conduction-band bottom. That isn't among the levels above, since the state at a charge of −2 misses being stable by 0.38 eV where it comes nearest. In that state, with one unpaired electron and 54% of the atoms' spin on one Pt, it has 4 O at 1.96 to 2.27 Å, where Al had 6 O at 1.91 Å (of which 2 O are now 2.75 to 2.78 Å away), and lies 0.8 Å off the site, and 2 O atoms have moved 0.6 to 0.7 Å off their sites.", "At a charge of −3 at least one starting structure didn't settle, or moved atoms too far out for this cell, and is left out. Where Pt has a partly filled d or f shell, its levels are less sure, since its starting structures and spins come from semilocal functionals, and a hybrid too can misplace such a shell. Much of the conduction-band bottom lies on La, whose 4f levels r²SCAN misplaces, so the defect's levels are less sure than usual."], "on DD-RSH-CAM": ["The defect's levels aren't settled, since at a charge of −3 a run didn't finish or didn't settle. The study goes on without counting those runs of the defect, so none of the numbers below is settled.", "Our DFT code then relaxed the perfect cell and eight of the defect's structures in DD-RSH-CAM, on the same lattice. The perfect cell's atoms moved by up to 0.02 Å, which gained 0.02 eV, and the defect's structures were given the same moves beforehand. The valence-band top and the gap of 6.42 eV are DD-RSH-CAM's by our DFT code for the crystal's own cell, whose atoms were relaxed likewise, but on a k-mesh and with its symmetry kept. That widened the gap by 0.10 eV. DD-RSH-CAM's share of exact exchange falls from 100% at short range to 23% at long range, which is the inverse of the crystal's electronic permittivity, and is half way between at 0.3 Å.", "At each structure's end our DFT code searched for a lower electronic state, with the net spin free. The atoms were held in that search, so it can miss a state that is lower only once they have moved. For the states that count it found none more than 0.03 eV lower.", "As the Fermi level rises through the gap, the defect's charge goes from +3 to +2, then +1, then 0, then −1, then −3. (+3/+2) lies 0.30 eV above the valence-band top and 6.12 eV below the conduction-band bottom. (+2/+1) lies 0.81 eV above the valence-band top and 5.61 eV below the conduction-band bottom. (+1/0) lies 4.25 eV above the valence-band top and 2.17 eV below the conduction-band bottom. (0/−1) lies 4.64 eV above the valence-band top and 1.78 eV below the conduction-band bottom. (−1/−3) lies 4.89 eV above the valence-band top and 1.53 eV below the conduction-band bottom. It takes more than one electron at once (negative U), and there the charge −2 lies 0.40 eV higher.", "Counting from the valence-band top, the study from r²SCAN's energies, in HSE06's gap of 5.3 eV, has (+3/+2) at 0.47 eV; (+2/+1) at 0.78 eV; (+1/0) at 3.79 eV; (0/−3) at 4.05 eV. That puts (+3/+2) 4.85 eV, (+2/+1) 4.54 eV, (+1/0) 1.53 eV and (0/−3) 1.27 eV below HSE06's conduction-band bottom.", "At a charge of +1, it has 6 O at 1.97 Å, where Al had 6 O at 1.90 Å. At a charge of +2, with one unpaired electron and 46% of the atoms' spin on one Pt, it has 6 O at 1.91 to 1.96 Å, where Al had 6 O at 1.90 Å. At a charge of 0, with one unpaired electron and 62% of the atoms' spin on one Pt, it has 6 O at 1.99 to 2.17 Å, where Al had 6 O at 1.90 Å. At a charge of +3, with two unpaired electrons and 38% of the atoms' spin on one Pt, it has 6 O at 1.90 Å, where Al had 6 O at 1.90 Å. At a charge of −1, with two unpaired electrons and 67% of the atoms' spin on one Pt, it has 6 O at 2.14 Å, where Al had 6 O at 1.90 Å.", "The defect's own relaxation in DD-RSH-CAM gained 0.28 eV at +3, 0.16 eV at +2, 0.06 eV at +1, 0.04 eV at 0, 0.02 eV at −1, 0.05 eV at −2 and 0.07 eV at −3.", "At a charge of 0 the defect can capture a hole from the valence-band top, which frees 4.25 eV. Its luminescence isn't settled, since its levels aren't, so these numbers are only for information. The atoms then move, by 4.5 amu^½ Å in mass-weighted distance, and give 1.62 eV to phonons, so the emission peaks at 2.64 eV. Of that relaxation, 0.40 eV is the correction for the cell's size, mostly for the ions' polarisation beyond it. The motion and its forces are only those within the cell. By the forces that set off that motion, the phonons' mean energy is 75 meV, and so the Huang–Rhys factor is 22. That makes the band 0.82 eV wide at half its height in the cold, and 0.87 eV at 300 K. The two states' parabolas cross 1.1 eV up, which is the classical barrier to capture without light. Any error in DD-RSH-CAM's gap passes into these energies.", "At a charge of −3 at least one starting structure didn't settle, or moved atoms too far out for this cell, and is left out. Where Pt has a partly filled d or f shell, its levels are less sure, since its starting structures and spins come from semilocal functionals, and a hybrid too can misplace such a shell. Much of the conduction-band bottom lies on La, whose 4f levels r²SCAN misplaces, so the defect's levels are less sure than usual. That near the valence-band top, and at so high a charge, (+3/+2) may not lie in the gap at all, given the error of the correction for the cell's size."]}, "run_times": ["HSE06 single point, with a search for lower states, in our DFT code, 2 runs (80 atoms): 240 to 465 s each on 8 vCPUs (AMD EPYC, Intel Xeon).", "HSE06 relaxation, with a search for lower states, in our DFT code, 9 runs (80 atoms): 300 to 3,051 s each on 8 vCPUs (AMD EPYC, Intel Xeon).", "HSE06 band edges of the host in our DFT code (10 atoms): 9 s on 16 vCPUs (AMD EPYC).", "HSE06 relaxation of the host's own cell in our DFT code (10 atoms): 35 s on 8 vCPUs (Intel Xeon).", "HSE06 band edges of the host in our DFT code (10 atoms): 36 s on 8 vCPUs (Intel Xeon).", "DD-RSH-CAM single point, with a search for lower states, in our DFT code, 2 runs (80 atoms): 349 to 356 s each on 8 vCPUs (AMD EPYC, Intel Xeon).", "DD-RSH-CAM relaxation, with a search for lower states, in our DFT code, 9 runs (80 atoms): 354 to 4,906 s each on 8 vCPUs (AMD EPYC, Intel Xeon).", "DD-RSH-CAM band edges of the host in our DFT code (10 atoms): 19 s on 16 vCPUs (AMD EPYC).", "DD-RSH-CAM relaxation of the host's own cell in our DFT code (10 atoms): 54 s on 8 vCPUs (Intel Xeon).", "DD-RSH-CAM band edges of the host in our DFT code (10 atoms): 38 s on 8 vCPUs (AMD EPYC)."]}